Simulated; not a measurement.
{"material": "ZrO2 with Si on 9.38% of the cation sites, stress-free", "series": ["Fluorite oxides with 3 Si on cation sites, in a cell of 32 formula units, stress-free: the host changes", "ZrO2 with n Si on cation sites, in a cell of 32 formula units, stress-free: the number n changes", "ZrO2 with 3 X on cation sites, in a cell of 32 formula units, stress-free: the element X changes"], "method": "Plane-wave PAW DFT in our DFT code, with static nuclei, in a neutral periodic cell of 32 formula units, Zr29Si3O64. Structures were searched with the learned potential PET-MAD, which also proposed the steps, and relaxed on r²SCAN+rVV10's forces at the k-point (¼, ¼, ¼). Values in r²SCAN, PBEsol and LDA are each relaxed again in that functional, on its own lattice, and HSE06's are single points on the r²SCAN+rVV10 structures. Energies, gaps and charges are taken on four k-points that include Γ, after a search for lower electronic states, which also tries spin in the main method, and in the others if the gap is narrow. A gap is between the last filled and the first empty level there, a defect's included. The smooth cutoff is centred at 570 eV, or 510 eV in HSE06. The cell's edges are free and its angles held, but for the monoclinic phase's own. The polar phase's long axis is a, its polar and spacer layers alternate along b, and its polar axis is c. Space groups are those of the pure oxides. Each phase was tested for a plateau by relaxing its atoms further, towards 0.001 eV/Å, and then its cell if they moved, and any fall of over 0.5 meV per formula unit was kept. The cations are in one fixed quasi-random arrangement. Coordinations are Hoppe's effective ones, with their weighted bond lengths. The search for the tetragonal phase leans against forms in which Hf and Zr lose their eighth bond, and of two searches for a sevenfold phase, one that keeps it whole is preferred to one that half collapses. Two cells' levels are lined up by the mean electrostatic potential at their O atoms. There is no vibrational, surface or interface energy.", "known_errors": ["The checks against measurements give mean differences, for r²SCAN+rVV10 unless another method is named. Our marks were set beforehand. A value's is in brackets, and changes between compositions or stresses have to be within 50% of their size, with 80% going the right way.", "The polar phase's lattice constants, against measured ones of HfO2 with Ce, Y or Zr and of ZrO2: 0.6% off on 16 values (mark 1%). This met our marks.", "The HSE06 gap, against a film of Hf0.5Zr0.5O2: 6% too high on 1 value (mark 10%). This met our marks.", "The tetragonal phase's energy over the monoclinic's at 0 K, against the heats of that change in hot HfO2 and ZrO2: 28% too high on 2 values (mark 30%); the change is 98% off. This missed our marks.", "Whether the dopants with which one lab found a high remanent polarisation (Y, La, Sr, Ba, Nd, Sm and Er) favour polar over monoclinic HfO2, at 6.25%, more than those with a low one (Al, Ga, In, Mg, Co and Ni): 42 of 42 pairs go the right way. This met our marks. The order within either group wasn't tested.", "Which way HfO2's phases move with more Y, Sr, Ba, Mg or Ce, against experiment: 5 of 6 go the right way. This met our marks. The wrong one is Mg's.", "Other dopants weren't checked, nor the effects of vacancies or strain.", "VASP's r²SCAN+rVV10 differs by 6% on 23 energies (of 36 meV per formula unit on average).", "In undoped crystals, on 33 energies (of 47 meV per formula unit on average), the differences from the RPA are 6% for r²SCAN+rVV10, 33% for r²SCAN, 13% for PBEsol, 35% for LDA and 50% for HSE06.", "A doped cell's stress-free phases are searched twice, the second time harder. So a lower form may remain.", "Another quasi-random arrangement of the dopants changed 84 energies between phases by 24% on average, and 28 meV per formula unit at most."], "energy_over_the_antipolar_phase_meV_per_formula_unit": {"tetragonal (P4₂/nmc)": {"r²SCAN+rVV10": -115.6, "r²SCAN": -119.3, "PBEsol": -101.2, "LDA": -111.7, "HSE06": -120.2, "methods_agree_on_the_sign": "yes"}}, "lowest_of_these": {"r²SCAN+rVV10": "tetragonal", "r²SCAN": "tetragonal", "PBEsol": "tetragonal", "LDA": "tetragonal", "HSE06": "tetragonal"}, "r²SCAN+rVV10_over_the_polar_phase_in_two_other_quasi_random_arrangements_searched_once_meV_per_formula_unit": [{"monoclinic": -37.5, "tetragonal": -39.8}, {"monoclinic": -27.0, "antipolar": 24.0, "tetragonal": -87.8}], "phases": {"polar orthorhombic (Pca2₁)": {"search": "PET-MAD relaxed 27 starts, of which 0 kept this phase, and r²SCAN+rVV10 refined 2.", "not_found": "In r²SCAN+rVV10 it relaxed to a structure nearer to the tetragonal phase. It ended 0.27 Å rms from the pure tetragonal phase, with 0 atoms over 0.7 Å from its sites, and 6% of the way to the polar phase. That end lies at -115.6 meV per formula unit from the antipolar phase."}, "monoclinic (P2₁/c)": {"search": "PET-MAD relaxed 67 starts, of which 65 kept this phase, and r²SCAN+rVV10 refined 5.", "not_found": "In r²SCAN+rVV10 it distorted past our own limits for counting it as that phase. It ended 0.34 Å rms from the pure monoclinic phase, with 2 atoms over 0.7 Å from its sites, and 47% of the way to the tetragonal phase. That end lies at -74.9 meV per formula unit from the antipolar phase."}, "antipolar orthorhombic (Pbca)": {"search": "PET-MAD relaxed 51 starts, of which 51 kept this phase, and r²SCAN+rVV10 refined 6.", "r²SCAN+rVV10": {"a_b_c_A": [5.201, 5.008, 5.091], "volume_per_cation_site_A3": 33.15, "by_element": {"Si": {"coordination": 4.5, "bond_A": 1.728, "bader_charge_e": 3.28}, "Zr": {"coordination": 6.7, "bond_A": 2.143, "bader_charge_e": 2.69}, "O": {"coordination": 3.0, "bond_A": 2.064, "bader_charge_e": -1.37}}}, "r²SCAN": {"a_b_c_A": [5.21, 5.021, 5.107]}, "PBEsol": {"a_b_c_A": [5.191, 4.997, 5.078]}, "LDA": {"a_b_c_A": [5.154, 4.961, 5.035]}, "gap_eV": {"r²SCAN+rVV10": 3.95, "r²SCAN": 3.95, "PBEsol": 3.42, "LDA": 3.42, "HSE06": 5.06}}, "tetragonal (P4₂/nmc)": {"search": "PET-MAD relaxed 67 starts, of which 67 kept this phase, and r²SCAN+rVV10 refined 2.", "r²SCAN+rVV10": {"a_b_c_A": [5.24, 5.043, 5.049], "volume_per_cation_site_A3": 33.36, "by_element": {"Si": {"coordination": 4.0, "bond_A": 1.669, "bader_charge_e": 3.31}, "Zr": {"coordination": 6.3, "bond_A": 2.133, "bader_charge_e": 2.7}, "O": {"coordination": 2.8, "bond_A": 2.045, "bader_charge_e": -1.38}}, "rms_shift_from_the_pure_phase_A": 0.28, "share_of_Hf_and_Zr_with_eight_bonds_of_those_that_vacancies_allow": 0.72}, "r²SCAN": {"a_b_c_A": [5.265, 5.053, 5.058]}, "PBEsol": {"a_b_c_A": [5.213, 5.034, 5.041]}, "LDA": {"a_b_c_A": [5.059, 4.998, 5.059]}, "gap_eV": {"r²SCAN+rVV10": 4.56, "r²SCAN": 4.57, "PBEsol": 4.05, "LDA": 4.05, "HSE06": 5.71}}, "non-polar orthorhombic (Pbcn)": {"search": "PET-MAD relaxed 27 starts, of which 0 kept this phase, and r²SCAN+rVV10 refined 2.", "not_found": "In r²SCAN+rVV10 it relaxed to a structure nearer to the tetragonal phase. It ended 0.27 Å rms from the pure tetragonal phase, with 0 atoms over 0.7 Å from its sites, and 6% of the way to the polar phase. That end lies at -115.6 meV per formula unit from the antipolar phase."}}, "r²SCAN+rVV10_structure_of_the_polar_start's_end": {"cell_A": [[10.477, 0.0, 0.0], [0.0, 10.087, 0.0], [0.0, 0.0, 10.099]], "fractional_positions": {"Si": "0.9995 0.9853 0.0123; 0.2463 0.5146 0.2700; 0.5003 0.4968 0.5247", "Zr": "0.0103 0.0065 0.5112; 0.9948 0.2277 0.2434; 0.0040 0.2346 0.7764; 0.9980 0.4880 0.0166; 0.9975 0.4993 0.5104; 0.9927 0.7552 0.2638; 0.0067 0.7532 0.7727; 0.2615 0.0157 0.2741; 0.2571 0.9980 0.7731; 0.2604 0.2633 0.0413; 0.2469 0.2683 0.5190; 0.2383 0.4926 0.7744; 0.2539 0.7484 0.0162; 0.2388 0.7488 0.5064; 0.4924 0.0003 0.0250; 0.4944 0.9928 0.5265; 0.5104 0.2565 0.2903; 0.4986 0.2616 0.7666; 0.5028 0.5112 0.0221; 0.5013 0.7325 0.2839; 0.4925 0.7384 0.7559; 0.7355 0.9830 0.2747; 0.7427 0.0053 0.7747; 0.7318 0.2459 0.0102; 0.7635 0.2388 0.5117; 0.7590 0.4876 0.2648; 0.7552 0.5057 0.7617; 0.7476 0.7473 0.0190; 0.7660 0.7520 0.5318", "O": "0.1570 0.1301 0.1552; 0.1066 0.1499 0.4017; 0.1550 0.1270 0.6532; 0.0773 0.0812 0.9036; 0.0966 0.3625 0.1328; 0.1773 0.4207 0.3863; 0.0929 0.3701 0.6334; 0.1478 0.3483 0.8883; 0.1626 0.6135 0.1670; 0.0786 0.6559 0.4150; 0.1561 0.6257 0.6517; 0.1048 0.6120 0.9054; 0.0762 0.8717 0.1049; 0.1443 0.8880 0.3712; 0.1006 0.8703 0.6237; 0.1673 0.8434 0.8624; 0.4067 0.1488 0.1527; 0.3583 0.1364 0.4049; 0.4072 0.1095 0.6615; 0.3333 0.1190 0.9123; 0.3390 0.4124 0.1813; 0.4253 0.3780 0.4416; 0.3359 0.3503 0.6783; 0.3999 0.3702 0.9229; 0.4135 0.6615 0.1155; 0.3276 0.6273 0.3548; 0.4093 0.6035 0.6088; 0.3540 0.6220 0.8736; 0.3282 0.9019 0.1274; 0.3936 0.8723 0.3939; 0.3511 0.8580 0.6430; 0.4107 0.8710 0.8917; 0.6560 0.1239 0.1504; 0.6043 0.1082 0.4017; 0.6530 0.1508 0.6542; 0.5858 0.1343 0.9006; 0.5949 0.3753 0.1408; 0.6710 0.3480 0.3757; 0.5824 0.4112 0.6366; 0.6472 0.3821 0.8838; 0.6518 0.6255 0.1595; 0.5786 0.5863 0.4135; 0.6578 0.6527 0.6632; 0.6024 0.6375 0.9033; 0.5792 0.8815 0.1663; 0.6427 0.8513 0.4068; 0.5993 0.8939 0.6633; 0.6605 0.8975 0.9223; 0.9160 0.0839 0.1127; 0.8567 0.1209 0.3710; 0.9049 0.1295 0.6278; 0.8370 0.1521 0.8701; 0.8496 0.3525 0.1330; 0.9200 0.3728 0.3749; 0.8379 0.3877 0.6211; 0.9041 0.3903 0.8715; 0.9054 0.6065 0.1468; 0.8378 0.6197 0.3954; 0.9068 0.6269 0.6434; 0.8536 0.6392 0.8893; 0.8294 0.8425 0.1734; 0.8970 0.8744 0.4079; 0.8549 0.8752 0.6672; 0.9099 0.8896 0.9166"}}, "run_times": ["one phase's search with PET-MAD, and its r²SCAN+rVV10 relaxations in our DFT code, 15 runs (96 atoms): 204 to 950 s each on 4 vCPUs (AMD EPYC).", "one phase's search with PET-MAD, and its r²SCAN+rVV10 relaxations in our DFT code, 5 runs (96 atoms): 263 to 470 s each on 8 vCPUs (AMD EPYC).", "tighter r²SCAN+rVV10 relaxations of the phases in our DFT code, 9 runs (96 atoms): 47 to 241 s each on 8 vCPUs (AMD EPYC, Intel Xeon).", "r²SCAN+rVV10 single points in our DFT code, with a search for lower electronic states and Bader charges (96 atoms): 453 s on 8 vCPUs (AMD EPYC).", "the phases, bands and saddle relaxed again in r²SCAN, in our DFT code, with steps from PET-MAD (96 atoms): 122 s on 4 vCPUs (AMD EPYC).", "tighter r²SCAN relaxations of the phases in our DFT code (96 atoms): 109 s on 8 vCPUs (AMD EPYC).", "r²SCAN single points in our DFT code, with a search for lower electronic states (96 atoms): 98 s on 8 vCPUs (AMD EPYC).", "the phases, bands and saddle relaxed again in PBEsol, in our DFT code, with steps from PET-MAD (96 atoms): 119 s on 4 vCPUs (AMD EPYC).", "tighter PBEsol relaxations of the phases in our DFT code (96 atoms): 146 s on 8 vCPUs (AMD EPYC).", "PBEsol single points in our DFT code, with a search for lower electronic states (96 atoms): 26 s on 8 vCPUs (AMD EPYC).", "the phases, bands and saddle relaxed again in LDA, in our DFT code, with steps from PET-MAD (96 atoms): 196 s on 4 vCPUs (AMD EPYC).", "tighter LDA relaxations of the phases in our DFT code (96 atoms): 86 s on 8 vCPUs (AMD EPYC).", "LDA single points in our DFT code, with a search for lower electronic states (96 atoms): 26 s on 8 vCPUs (AMD EPYC).", "HSE06 single points in our DFT code, with a search for lower electronic states (96 atoms): 17 s on one H200.", "r²SCAN+rVV10 single points in our DFT code, with a search for lower electronic states, 2 runs (96 atoms): 98 to 133 s each on 8 vCPUs (AMD EPYC)."]}